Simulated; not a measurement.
{"formula": "LaY2Pd9", "space_group": "R-3m", "property": "electric field gradients and quadrupole couplings", "method": {"name": "r²SCAN", "program": "our DFT code", "known_error": "In our tests on 74 crystals, 83 quadrupole couplings of various elements lay typically 10% from the measured ones, and within 25% four times in five, though small ones can be far off."}, "notes": ["The gradients are for atoms at rest. Vzz is the tensor's principal value of largest size. A coupling is the size of eQVzz/h, for the isotope's tabulated quadrupole moment Q (Stone, IAEA, INDC(NDS)-0833, 2021). A site's number counts its element's sites in the structure's order."], "caution": "Some of these results are doubtful; see the notes after them.", "structure": {"cell": {"a": 5.367, "c": 26.701}, "sites": [["La", "3a", 0, 0, 0], ["Y", "6c", 0, 0, 0.1397], ["Pd", "3b", 0, 0, 0.5], ["Pd", "6c", 0, 0, 0.3334], ["Pd", "18h", 0.1648, 0.8352, 0.2474]], "relaxed_in": "r²SCAN", "starting_structure": "a guess, made by putting other elements into a known structure and scaling its cell"}, "values": {"sites": {"La": {"Vzz_1e21_V_per_m2": 12.5, "asymmetry": 0.0, "Vzz_axis": "along c", "isotope": "139La", "quadrupole_coupling_size_MHz": 62.4, "highest_NQR_line_MHz": 13.4}, "Y": {"Vzz_1e21_V_per_m2": 2.13, "asymmetry": 0.0}, "Pd1": {"Vzz_1e21_V_per_m2": -9.47, "asymmetry": 0.0, "isotope": "105Pd", "quadrupole_coupling_size_MHz": 151, "highest_NQR_line_MHz": 45.4}, "Pd2": {"Vzz_1e21_V_per_m2": -8.01, "asymmetry": 0.0, "isotope": "105Pd", "quadrupole_coupling_size_MHz": 128, "highest_NQR_line_MHz": 38.3}, "Pd3": {"Vzz_1e21_V_per_m2": -10.5, "asymmetry": 0.69, "isotope": "105Pd", "quadrupole_coupling_size_MHz": 167, "highest_NQR_line_MHz": 46.5}}}, "ground_state": {"method": "r²SCAN", "program": "our DFT code", "energy_above_hull_meV_per_atom": 102, "magnetic_order": "none"}, "notes_on_the_results": {"notes": ["The gradient at Pd1, Pd2 and Pd3 is what is left of large parts that cancel. In our repeats of gradients over 0.3 × 10²¹ V/m² that passed our other checks, our DFT code's and VASP's sizes differed by over a quarter at 3 of 36 sites of Pd and 12 of 55 of Pt.", "At Y, Pd1, Pd2 and Pd3, a coarser mesh of k-points may change the gradient by up to a quarter, or by 0.04 × 10²¹ V/m² where it is small.", "The remaining notes are on the crystal's structure and ground state.", "Another structure of this formula, one from Alexandria in space group P4/mmm, lies 100 meV per atom below the crystal."]}, "run_times": {"this_property": ["Our DFT code, r²SCAN single point with electric field gradients (12 atoms, 864 k-points): 20 s on 16 vCPUs (Intel Xeon).", "Our DFT code, r²SCAN single point with electric field gradients (12 atoms, 500 k-points): 42 s on 4 vCPUs (Intel Xeon).", "Together these used 8.1 vCPU-minutes."]}}